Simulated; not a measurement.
{"formula": "AgInTe2", "space_group": "I-42d", "property": "relaxed structure and ground state", "method": {"name": "rVV10", "program": "VASP 6.6.1", "in_general": "The crystal is relaxed with density functional theory in VASP, a plane-wave PAW code, using rVV10, a nonlocal van der Waals functional, with spin. DFT starts from a learned potential's guess (PET-MAD or PET-OMat) where that lies near the starting structure, and from the starting structure too where the guess goes far. A few collinear magnetic orders are tried wherever a moment survives, and the relaxation keeps the starting symmetry unless such an order lowers it. All this is at 0 K, for perfectly ordered crystals, without zero-point energy, spin–orbit coupling or a Hubbard U. VASP gives the energies, forces and stresses, and our own optimiser moves the atoms and the cell, with the stress corrected for the finite cutoff."}, "structure": {"cell": {"a": 6.591, "c": 13.04}, "sites": [["Ag", "4a", 0, 0, 0], ["In", "4b", 0, 0, 0.5], ["Te", "8d", 0.2434, 0.25, 0.125]], "relaxed_in": "rVV10", "starting_structure": "a measured one from the Crystallography Open Database", "before_relaxation": {"space_group": "I-42d", "cell": {"a": 6.467, "c": 12.633}, "sites": [["Ag", "4a", 0, 0, 0], ["In", "4b", 0, 0, 0.5], ["Te", "8d", 0.2618, 0.25, 0.125]]}}, "values": {"volume_Å3_per_atom": 35.4, "density_g_per_cm3": 5.6, "formation_energy_eV_per_atom": -0.216, "band_gap_eV": 0.0, "magnetic_order": "none"}, "measured": ["Measured at an unlisted temperature: a = 6.467 Å and c = 12.633 Å (Kasiviswanathan et al., Journal of Materials Science Letters, 1986; COD 1509412). The relaxed volume is 7.2% larger. In the measured cell, the relaxed fractional coordinates put every atom within 0.12 Å of its measured place."], "notes_on_the_results": {"notes": ["Relaxed AgInTe₂: space group I-42d, 8 atoms in the primitive cell, 35.40 Å³ per atom, 5.60 g/cm³", "Neighbours: Ag has 4 Te at 2.82 Å [AgTe₄ tetrahedron]. In has 4 Te at 2.87 Å [InTe₄ tetrahedron]. Te has 2 Ag at 2.82 Å and 2 In at 2.87 Å.", "Formation energy: −0.216 eV per atom, from fcc Ag (space group Fm-3m), fcc In (space group Fm-3m, not its usual form) and trigonal Te (space group P3_121).", "Magnetism: no moments. No lower state came from starting with parallel spins.", "Band gap (rVV10): none, or under 0.05 eV, as the valence and conduction bands touch or nearly do. They are at most 0.01 eV apart, and the search goes no further. The density of states at the Fermi level, averaged over about 0.1 eV, is under 0.02 per eV per atom."]}, "run_times": {"this_calculation": ["VASP, rVV10 single point, 3 runs (8 atoms, light settings): from 47 s (16 k-points, spin-polarised) to 86 s (5×5×5 k-mesh, spin-polarised) on 16 vCPUs, summing to 3.0 min.", "The learned potential PET-OMat, finite-difference Hessian to precondition DFT's relaxation, 3 runs (8 atoms): 8 to 13 s each on 4 vCPUs (Intel Xeon), summing to 32 s.", "VASP, rVV10 relaxation, 3 runs (8 atoms): from 2.4 min (32 k-points, 4 steps) to 6.2 min (200 k-points, 3 steps) on 16 vCPUs, summing to 12 min.", "VASP, rVV10 single point with band energies (8 atoms, 147 k-points, bands at 249 k-points): 5.7 min on 16 vCPUs (Intel Xeon).", "Together these used 5.6 vCPU-hours."]}}